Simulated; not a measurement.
{"material": "amorphous SiO₂/largely crystalline HfO₂ with an oxide layer of 75% Sm and 25% Ga", "family": "dipole layers between amorphous silica and largely crystalline hafnia", "design": {"dopant": "Sm", "codopant": "Ga", "share": 25}, "added_cations_1e14_per_cm2": {"Ga": 1.81, "Sm": 5.44}, "method": "Learned potentials made this structure. NEP89 quenched the two films, and PET-MAD relaxed them, and then, with every mass set to 25 u, melted the middle of the stack at 5000 K, held it at 3200 K for 4.5 ps, cooled it to 1400 K in 9 ps and then to 100 K, and relaxed it. r²SCAN in our DFT code at 500 eV (PAW, Γ point, dipole correction) then relaxed it for up to 12 steps, towards 0.12 eV/Å. Atoms tagged 0 stayed where the potentials put them, and those tagged 2 moved as one body. The undoped stacks' and crystalline oxides' values were calculated beforehand in our DFT code, with the same PAW files. A threshold shift is the vacuum step of a blank, which is the same stack with a layer of HfO₂, less this stack's. The learned potential is poor for open 4f shells, so it melted Y in place of Sm, and only the DFT relaxation tells the two apart. There Sm is trivalent, with its 4f electrons held in the core, so their levels are left out of the gap.", "check_against_measurements": "This method missed its check: for six elements, differences between mean shifts were 0.32 V off, where 0.25 was allowed and predicting no change gives 0.44. That supports a large change's direction, and not its size. The other quantities are unchecked. No measured shift was compared for Ga. No measured shift was compared for Sm.", "limits": "There is no silicon channel, gate metal or fixed charge, and the layer was put at the interface by hand. The potentials have no explicit long-range electrostatics. PET-MAD's energies favour large dipoles more than r²SCAN's do, so it probably exaggerates differences between layers. The slab's free faces can set its gap. The melt's height is fixed by an assumed volume for each oxide, which the added thickness mostly repeats.", "note": "This is one small glass. Its step scatters from glass to glass by 0.6 to 1.2 V, depending on the layer, so only the mean of many is a prediction. A state's shares are as our DFT code divides it among the atoms, and another division would give other shares.", "caution": "Some of these results are doubtful; see the notes after them.", "zero_of_the_shifts": "The blank only adds HfO₂ to HfO₂, which should shift nothing, yet its vacuum step lies 0.26 ± 0.05 V from that of the stack with no layer, for an unknown cause. So the zero of these shifts is unsure by about that much, and those from the blank were mostly more negative than the measured ones.", "threshold_shift_of_all_cells_V": {"mean": -0.354, "standard_error": 0.072, "cells": 126, "mean_from_the_stack_with_no_layer": -0.102}, "r2SCAN": {"vacuum_step_hafnia_less_silica_eV": -0.67, "slab_gap_eV": 4.298, "highest_filled_state_shares": {"O": 0.93, "Si": 0.01, "Hf": 0.02, "Sm": 0.04, "Ga": 0.0}, "lowest_empty_state_shares": {"O": 0.56, "Si": 0.04, "Hf": 0.21, "Sm": 0.13, "Ga": 0.06}, "threshold_shift_V": -1.02, "largest_force_left_eV_per_angstrom": 0.106, "dopants": {"Ga": {"effective_coordination_number": 3.94, "oxygen_bond_angstrom": 1.842, "share_of_its_oxygens_on_Si": 0.62, "share_of_its_oxygens_on_Hf": 0.38}, "Sm": {"effective_coordination_number": 5.06, "oxygen_bond_angstrom": 2.317, "share_of_its_oxygens_on_Si": 0.5, "share_of_its_oxygens_on_Hf": 0.46}}, "Si_O_Si_bridges": 41, "oxygens_on_one_Si": 14, "O_O_bonds": 0}, "structure_from_the_learned_potentials": {"cell_angstrom": [10.5, 10.5, 29.0], "elements": "O O O O O O O O O Si O O Si Si O Si Si Si O O O O O O O Si O O O O O Si O O O O O O O O O O Si Si Si O Si O O O Si O O O Si Si O O Si Si Si O Si O Si Si O O Si O Si Si O Hf O O O O O O O Hf Hf O O O Hf Hf O Hf O O O Hf Hf O Hf O O O Hf O O O O O O Hf O O O O Hf O O Hf O Hf Hf O O O O Hf O Hf O O O O O Hf O Hf Hf O Hf Hf O Hf O Hf O O O Sm O Sm Sm O O O O O Ga Sm O Sm O O O Ga Sm O", "tags": "10010001001010111010110111011000110111100011001000000010111011111011000022212112122111212112221111111212121121222111112212211211122222122122212211111111111111111111", "positions_angstrom": [[0.585, 2.944, 9.535], [7.977, 2.748, 6.794], [0.426, 9.484, 7.376], [5.35, 7.032, 12.641], [2.584, 2.646, 5.666], [4.185, 0.449, 6.127], [9.515, 9.741, 5.189], [1.707, 5.399, 9.868], [2.039, 4.202, 7.692], [7.746, 1.691, 7.989], [0.444, 9.644, 12.109], [6.371, 1.012, 7.532], [1.736, 1.778, 9.25], [0.568, 9.525, 5.75], [9.85, 5.444, 12.36], [5.46, 5.636, 9.442], [10.121, 4.936, 13.974], [9.56, 9.828, 8.164], [6.916, 9.904, 9.979], [1.297, 8.131, 5.252], [8.5, 6.031, 10.138], [1.156, 0.534, 10.107], [8.597, 4.931, 5.552], [8.765, 7.67, 12.246], [7.486, 2.003, 9.557], [1.625, 3.852, 10.457], [0.085, 3.268, 6.164], [7.24, 5.367, 12.429], [5.959, 7.222, 9.475], [8.351, 9.051, 7.408], [9.152, 0.88, 7.994], [5.559, 10.349, 6.785], [6.876, 10.114, 13.871], [10.049, 3.366, 13.885], [2.138, 6.81, 7.428], [2.816, 7.561, 11.982], [9.814, 9.278, 9.659], [6.602, 1.321, 11.91], [2.858, 2.682, 10.097], [9.245, 4.48, 8.136], [2.243, 1.184, 7.818], [7.773, 6.522, 7.503], [8.496, 6.146, 11.766], [4.247, 8.19, 12.236], [9.147, 3.828, 6.628], [1.614, 5.299, 5.369], [6.45, 1.173, 13.536], [8.038, 7.598, 5.167], [1.598, 0.23, 5.416], [6.657, 4.666, 8.763], [1.607, 3.85, 6.174], [4.051, 5.562, 8.686], [10.165, 6.702, 6.532], [6.602, 9.758, 5.646], [7.469, 0.808, 10.664], [1.216, 6.734, 6.093], [1.992, 0.578, 13.869], [4.83, 4.449, 13.463], [5.688, 8.859, 9.55], [2.69, 1.112, 6.249], [5.606, 5.433, 12.438], [0.491, 8.72, 14.361], [10.359, 10.332, 10.766], [4.692, 8.985, 10.847], [0.682, 10.206, 13.69], [8.066, 5.465, 8.684], [5.14, 5.06, 10.921], [9.02, 0.646, 11.182], [8.619, 6.443, 6.13], [5.19, 9.317, 8.017], [2.451, 5.576, 8.44], [8.099, 9.102, 5.796], [5.512, 3.908, 22.016], [4.043, 7.408, 23.403], [2.747, 2.161, 23.778], [9.301, 2.374, 19.395], [5.189, 9.158, 23.829], [4.464, 7.652, 18.606], [8.648, 4.89, 17.711], [8.042, 3.909, 21.826], [6.961, 2.011, 20.222], [6.629, 5.658, 22.307], [1.378, 2.161, 22.304], [1.536, 2.124, 20.147], [6.839, 5.756, 20.155], [9.701, 0.161, 18.186], [1.38, 9.16, 22.301], [7.852, 6.276, 16.445], [10.441, 2.158, 23.83], [2.81, 0.583, 19.73], [6.952, 7.349, 18.108], [2.748, 9.162, 23.776], [2.746, 5.664, 23.777], [4.043, 0.408, 23.406], [8.115, 4.039, 19.608], [6.366, 3.803, 18.529], [2.808, 3.977, 19.552], [4.931, 1.974, 16.741], [3.852, 4.595, 17.814], [1.617, 7.462, 18.168], [5.807, 9.144, 18.166], [2.793, 7.41, 21.819], [4.009, 2.322, 19.669], [5.188, 5.657, 23.829], [1.753, 0.378, 17.97], [7.997, 5.661, 23.783], [4.084, 5.582, 20.074], [5.645, 1.892, 18.582], [0.262, 3.91, 22.017], [6.95, 9.141, 20.082], [0.264, 7.41, 22.016], [10.441, 9.16, 23.829], [9.294, 7.409, 23.409], [9.753, 0.402, 14.093], [9.559, 9.03, 20.075], [5.445, 5.715, 18.549], [1.001, 5.704, 14.282], [0.351, 9.066, 18.54], [4.042, 3.907, 23.407], [8.043, 0.409, 21.824], [7.004, 0.373, 18.133], [7.999, 2.161, 23.784], [8.044, 7.408, 21.825], [0.282, 1.98, 18.054], [1.577, 5.648, 20.111], [6.63, 2.16, 22.309], [1.852, 9.185, 20.11], [4.88, 1.41, 13.848], [4.558, 10.458, 19.005], [2.792, 0.41, 21.82], [5.515, 0.41, 22.017], [9.295, 0.408, 23.407], [0.264, 0.409, 22.013], [1.378, 5.661, 22.303], [2.866, 7.242, 19.737], [5.189, 2.158, 23.833], [6.631, 9.159, 22.306], [8.317, 0.387, 19.69], [5.517, 7.408, 22.016], [9.293, 3.909, 23.41], [7.998, 9.162, 23.782], [8.302, 7.387, 19.722], [2.79, 3.91, 21.822], [10.44, 5.66, 23.831], [7.21, 7.906, 15.278], [3.577, 0.718, 15.517], [5.03, 9.534, 16.319], [8.683, 8.85, 14.004], [3.179, 2.794, 13.015], [9.394, 5.682, 19.97], [9.91, 2.229, 16.408], [2.957, 2.822, 15.076], [8.988, 5.692, 14.916], [6.031, 5.562, 16.456], [5.722, 8.884, 14.754], [0.944, 7.155, 12.73], [7.392, 2.136, 14.411], [4.632, 3.919, 15.83], [4.29, 9.064, 13.627], [1.304, 3.758, 18.146], [9.499, 7.601, 17.863], [9.187, 2.079, 14.771], [0.242, 5.676, 18.206], [1.664, 3.95, 12.024]]}, "structure_after_r2SCAN": {"cell_angstrom": [10.5, 10.5, 29.0], "elements": "O O O O O O O O O Si O O Si Si O Si Si Si O O O O O O O Si O O O O O Si O O O O O O O O O O Si Si Si O Si O O O Si O O O Si Si O O Si Si Si O Si O Si Si O O Si O Si Si O Hf O O O O O O O Hf Hf O O O Hf Hf O Hf O O O Hf Hf O Hf O O O Hf O O O O O O Hf O O O O Hf O O Hf O Hf Hf O O O O Hf O Hf O O O O O Hf O Hf Hf O Hf Hf O Hf O Hf O O O Sm O Sm Sm O O O O O Ga Sm O Sm O O O Ga Sm O", "tags": "10010001001010111010110111011000110111100011001000000010111011111011000022212112122111212112221111111212121121222111112212211211122222122122212211111111111111111111", "positions_angstrom": [[0.575, 2.912, 9.548], [7.977, 2.748, 6.794], [0.426, 9.484, 7.376], [5.408, 6.948, 12.707], [2.584, 2.646, 5.666], [4.185, 0.449, 6.127], [9.515, 9.741, 5.189], [1.676, 5.39, 9.848], [2.039, 4.202, 7.692], [7.746, 1.691, 7.989], [0.477, 9.434, 11.988], [6.371, 1.012, 7.532], [1.732, 1.752, 9.256], [0.568, 9.525, 5.75], [9.83, 5.201, 12.258], [5.462, 5.636, 9.43], [10.106, 4.744, 13.873], [9.56, 9.828, 8.164], [7.004, 9.855, 9.915], [1.297, 8.131, 5.252], [8.507, 6.027, 10.127], [1.188, 0.478, 10.089], [8.597, 4.931, 5.552], [8.826, 7.5, 12.306], [7.485, 1.971, 9.571], [1.624, 3.84, 10.445], [0.085, 3.268, 6.164], [7.243, 5.225, 12.379], [5.985, 7.21, 9.44], [8.351, 9.051, 7.408], [9.152, 0.88, 7.994], [5.559, 10.349, 6.785], [6.878, 9.836, 13.923], [10.037, 3.167, 13.878], [2.138, 6.81, 7.428], [2.967, 7.369, 11.769], [9.822, 9.205, 9.619], [6.705, 1.115, 11.954], [2.845, 2.666, 10.093], [9.245, 4.48, 8.136], [2.243, 1.184, 7.818], [7.773, 6.522, 7.503], [8.505, 6.015, 11.756], [4.31, 8.093, 12.18], [9.147, 3.828, 6.628], [1.614, 5.299, 5.369], [6.473, 0.894, 13.558], [8.038, 7.598, 5.167], [1.598, 0.23, 5.416], [6.657, 4.666, 8.763], [1.607, 3.85, 6.174], [4.051, 5.562, 8.686], [10.165, 6.702, 6.532], [6.602, 9.758, 5.646], [7.542, 0.74, 10.647], [1.216, 6.734, 6.093], [1.943, 0.494, 13.617], [4.881, 4.27, 13.388], [5.745, 8.842, 9.527], [2.69, 1.112, 6.249], [5.614, 5.325, 12.426], [0.699, 8.582, 14.287], [10.398, 10.233, 10.719], [4.808, 8.971, 10.865], [0.69, 10.031, 13.534], [8.066, 5.465, 8.684], [5.123, 5.078, 10.899], [9.11, 0.619, 11.11], [8.619, 6.443, 6.13], [5.19, 9.317, 8.017], [2.451, 5.576, 8.44], [8.099, 9.102, 5.796], [5.535, 3.26, 21.833], [4.066, 6.76, 23.221], [2.77, 1.513, 23.596], [9.329, 1.754, 19.233], [5.212, 8.51, 23.646], [4.478, 7.002, 18.449], [8.618, 4.332, 17.447], [8.065, 3.261, 21.643], [7.007, 1.367, 20.051], [6.652, 5.01, 22.124], [1.401, 1.513, 22.121], [1.534, 1.438, 19.962], [6.876, 5.075, 19.987], [9.746, -0.452, 17.992], [1.402, 8.512, 22.118], [7.847, 5.86, 16.37], [10.463, 1.51, 23.647], [2.845, -0.075, 19.557], [6.975, 6.757, 18.062], [2.771, 8.514, 23.593], [2.769, 5.016, 23.595], [4.065, -0.24, 23.223], [8.153, 3.422, 19.387], [6.44, 3.135, 18.274], [2.878, 3.345, 19.38], [4.968, 1.224, 16.662], [3.974, 3.873, 17.7], [1.65, 6.866, 17.94], [5.801, 8.509, 17.992], [2.816, 6.762, 21.636], [4.029, 1.66, 19.552], [5.21, 5.009, 23.646], [1.842, -0.216, 17.732], [8.02, 5.013, 23.6], [4.101, 4.965, 19.935], [5.667, 1.238, 18.476], [0.285, 3.262, 21.834], [6.986, 8.527, 19.938], [0.286, 6.762, 21.833], [10.464, 8.512, 23.646], [9.316, 6.761, 23.226], [9.742, 0.164, 13.969], [9.606, 8.384, 19.871], [5.453, 5.082, 18.415], [0.971, 5.502, 14.255], [0.369, 8.434, 18.32], [4.064, 3.259, 23.224], [8.066, -0.239, 21.642], [7.037, -0.284, 17.962], [8.022, 1.513, 23.601], [8.067, 6.76, 21.642], [0.345, 1.355, 17.954], [1.602, 5.016, 19.884], [6.653, 1.512, 22.126], [1.853, 8.547, 19.915], [4.929, 1.236, 13.851], [4.62, 9.794, 18.951], [2.815, -0.238, 21.637], [5.537, -0.238, 21.834], [9.318, -0.24, 23.225], [0.287, -0.239, 21.83], [1.401, 5.013, 22.12], [2.862, 6.61, 19.552], [5.212, 1.51, 23.651], [6.653, 8.511, 22.123], [8.336, -0.258, 19.511], [5.539, 6.76, 21.833], [9.315, 3.261, 23.228], [8.021, 8.514, 23.599], [8.352, 6.757, 19.586], [2.813, 3.262, 21.64], [10.463, 5.012, 23.648], [7.116, 7.606, 15.395], [3.39, 0.212, 15.486], [4.864, 8.96, 16.259], [8.773, 8.511, 14.234], [3.077, 2.585, 13.031], [9.439, 5.051, 19.693], [9.981, 1.777, 16.321], [3.028, 2.49, 15.137], [8.967, 5.563, 14.736], [6.033, 5.123, 16.348], [5.678, 8.551, 14.685], [1.058, 6.904, 12.565], [7.373, 1.896, 14.479], [5.087, 3.2, 15.629], [4.233, 8.953, 13.573], [1.411, 3.08, 17.977], [9.484, 7.052, 17.568], [9.206, 1.82, 14.719], [0.325, 5.011, 17.809], [1.683, 4.024, 12.003]]}, "notes_on_the_results": {"known_limit": "Where our DFT code holds a lanthanide's 4f shell in the core, it uses pslibrary's PAW files with an added f projector. That projector was set by agreement with VASP, so a repeat in VASP isn't wholly independent. "}, "run_times": ["melt and quench of 2 cells with the learned potential PET-MAD, 64 runs (164 atoms): 3,313 to 5,301 s each on 4 vCPUs (AMD EPYC, Intel Xeon).", "r²SCAN relaxation in our DFT code, 128 runs (164 atoms): 157 to 1,051 s each on 16 vCPUs (AMD EPYC, Intel Xeon).", "HSE06 single point in our DFT code, 4 runs (164 atoms): 526 to 1,251 s each on 16 vCPUs (AMD EPYC, Intel Xeon)."]}